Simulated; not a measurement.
{"formula": "Sc3Pt4Sn4", "space_group": "Immm", "property": "Mössbauer parameters", "of": {"nucleus": "119Sn"}, "method": {"name": "r²SCAN", "program": "dft", "known_error": "In our tests its isomer shifts missed 27 measured ones by 0.12 mm/s on average, and its splittings were typically a quarter off, and too large for tin(II)."}, "notes": ["The parameters are for atoms at rest. Velocities are for the γ ray of 23.87 keV. The splitting has the sign of eQVzz, for the excited level's tabulated quadrupole moment Q of −132 mb (Stone, IAEA, INDC(NDS)-0833, 2021). A site's number counts its element's sites in the structure's order.", "The isomer shift is against CaSnO₃ or SnO₂, from the density at the nucleus by a straight line that is fitted to the measured shifts of 27 sites. How well it ranks similar crystals hasn't been tested.", "Spin–orbit coupling is left out, which can move the gradients at and beside Pt and Sn. In our tests it moved some heavy elements' by next to nothing, and Bi's in Bi₂Se₃ by over half.", "Where the asymmetry is near 1, the signs and Vzz's axis say little."], "structure": {"cell": {"a": 4.243, "b": 7.34, "c": 14.224}, "sites": [["Sc", "2a", 0, 0, 0], ["Sc", "4j", 0.5, 0, 0.3702], ["Pt", "8l", 0, 0.2924, 0.3231], ["Sn", "4h", 0, 0.1953, 0.5], ["Sn", "4i", 0, 0, 0.2129]], "relaxed_in": "r²SCAN", "starting_structure": "a guess, made by putting other elements into a known structure and scaling its cell"}, "values": {"sites": {"Sn1": {"isomer_shift_mm_per_s": 1.64, "quadrupole_splitting_mm_per_s": -1.02, "Vzz_1e21_V_per_m2": 11.6, "asymmetry": 0.59, "Vzz_axis": "along b (towards a neighbouring Sn)"}, "Sn2": {"isomer_shift_mm_per_s": 1.39, "quadrupole_splitting_mm_per_s": -0.76, "Vzz_1e21_V_per_m2": 8.14, "asymmetry": 0.88, "Vzz_axis": "along c"}}, "mean_isomer_shift_mm_per_s": 1.51}, "ground_state": {"method": "r²SCAN", "program": "dft", "energy_above_hull_meV_per_atom": 223, "magnetic_order": "none"}, "notes_on_the_results": {"notes": ["By Löwdin's projections, Sn1's valence shell holds 1.41 s and 3.22 p electrons, of which the p orbital along the axis of Vzz holds 0.94 electrons, and the two across it 1.14 each on average; Sn2's valence shell holds 1.39 s and 3.07 p electrons, of which the p orbital along the axis of Vzz holds 0.98 electrons, and the two across it 1.05 each on average. These counts move charge from anions to cations, so they compare only between sites with like neighbours, and to about 0.03 electron. In our tests an imbalance of under 0.2 electron followed the gradient poorly. In a few test crystals an s electron was worth about +3.6 mm/s of shift, and a p electron −0.4."]}, "run_times": {"this_property": ["r²SCAN single point with electric field gradients (11 atoms, 960 k-points): 19 s on 16 vCPUs (AMD EPYC).", "r²SCAN single point with electric field gradients (11 atoms, 432 k-points): 25 s on 4 vCPUs (AMD EPYC).", "r²SCAN single point (11 atoms, 432 k-points): 42 s on 4 vCPUs (AMD EPYC).", "Together these used 9.5 vCPU-minutes."]}}